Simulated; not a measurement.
{"material": "amorphous SiO₂/largely crystalline HfO₂ with an oxide layer of 75% Li and 25% Eu", "family": "dipole layers between amorphous silica and largely crystalline hafnia", "design": {"dopant": "Li", "codopant": "Eu", "share": 25}, "added_cations_1e14_per_cm2": {"Eu": 1.81, "Li": 5.44}, "method": "Learned potentials made this structure. NEP89 quenched the two films, and PET-MAD relaxed them, and then, with every mass set to 25 u, melted the middle of the stack at 5000 K, held it at 3200 K for 4.5 ps, cooled it to 1400 K in 9 ps and then to 100 K, and relaxed it. r²SCAN in VASP at 420 eV (PAW, Γ point, dipole correction) then relaxed it for up to 12 steps, towards 0.12 eV/Å. Atoms tagged 0 stayed where the potentials put them, and those tagged 2 moved as one body. A threshold shift is the vacuum step of a blank, which is the same stack with a layer of HfO₂, less this stack's. The learned potential is poor for open 4f shells, so it melted Y in place of Eu, and only the DFT relaxation tells the two apart. There Eu is trivalent, with its 4f electrons held in the core, so their levels are left out of the gap. Our DFT code has no PAW file of Eu, Gd or Yb with 4f in the core, so VASP calculated these cells. The undoped ones are our DFT code's.", "check_against_measurements": "This method missed its check: for six elements, differences between mean shifts were 0.32 V off, where 0.25 was allowed and predicting no change gives 0.44. That supports a large change's direction, and not its size. The other quantities are unchecked. No measured shift was compared for Eu. No measured shift was compared for Li.", "limits": "There is no silicon channel, gate metal or fixed charge, and the layer was put at the interface by hand. The potentials have no explicit long-range electrostatics. PET-MAD's energies favour large dipoles more than r²SCAN's do, so it probably exaggerates differences between layers. The slab's free faces can set its gap. The melt's height is fixed by an assumed volume for each oxide, which the added thickness mostly repeats.", "note": "This is one small glass. Its step scatters from glass to glass by 0.6 to 1.2 V, depending on the layer, so only the mean of many is a prediction. A state's shares are of its weight inside VASP's PAW spheres, and another division would give other shares.", "zero_of_the_shifts": "The blank only adds HfO₂ to HfO₂, which should shift nothing, yet its vacuum step lies 0.26 ± 0.05 V from that of the stack with no layer, for an unknown cause. So the zero of these shifts is unsure by about that much, and those from the blank were mostly more negative than the measured ones.", "threshold_shift_of_all_cells_V": {"mean": -0.708, "standard_error": 0.075, "cells": 128, "mean_from_the_stack_with_no_layer": -0.443}, "r2SCAN": {"vacuum_step_hafnia_less_silica_eV": 0.632, "slab_gap_eV": 3.849, "highest_filled_state_shares": {"O": 0.95, "Si": 0.0, "Hf": 0.05, "Li": 0.0, "Eu": 0.0}, "lowest_empty_state_shares": {"O": 0.62, "Si": 0.32, "Hf": 0.0, "Li": 0.04, "Eu": 0.02}, "threshold_shift_V": -2.576, "largest_force_left_eV_per_angstrom": 3.897, "dopants": {"Eu": {"effective_coordination_number": 5.73, "oxygen_bond_angstrom": 2.331, "share_of_its_oxygens_on_Si": 0.6, "share_of_its_oxygens_on_Hf": 0.4}, "Li": {"effective_coordination_number": 3.55, "oxygen_bond_angstrom": 1.99, "share_of_its_oxygens_on_Si": 0.45, "share_of_its_oxygens_on_Hf": 0.6}}, "Si_O_Si_bridges": 42, "oxygens_on_one_Si": 12, "O_O_bonds": 0}, "structure_from_the_learned_potentials": {"cell_angstrom": [10.5, 10.5, 28.0], "elements": "O O O O O Si Si O Si Si Si Si O O O O O O Si O O O Si O Si Si O Si Si O O O O O O Si O O O O Si O O O O Si Si Si O O O Si Si Si O O O O O O O Si O O O Si O O Si Si O O Hf Hf O Hf Hf O Hf O O O O O Hf O O O O Hf O O Hf Hf Hf Hf Hf O Hf O O Hf Hf O O O O O O O O Hf O O Hf O Hf O O O O O Hf O O Hf O O O O O Hf O O O O Hf O Hf O O O Hf O Li Li Li O O O O O Eu Li Li Eu O Li", "tags": "11100010101011010011110001001100010111001110101101010011110111000111000021212112221112111112212111112221211122222222222121111112212221112112122211111111111111", "positions_angstrom": [[5.334, 2.655, 9.839], [1.488, 7.408, 10.134], [9.688, 6.49, 10.733], [3.056, 2.138, 5.378], [9.836, 2.84, 7.671], [6.588, 8.017, 8.628], [10.266, 8.408, 14.309], [6.633, 6.939, 7.424], [2.807, 8.176, 9.51], [5.746, 5.693, 6.936], [6.383, 3.921, 12.459], [9.728, 3.36, 6.117], [9.682, 9.121, 10.344], [2.886, 3.112, 10.306], [7.892, 8.933, 8.473], [4.132, 1.377, 11.911], [4.562, 0.267, 6.546], [6.863, 2.815, 7.611], [6.676, 6.916, 11.579], [1.301, 2.376, 12.354], [7.075, 2.69, 11.65], [6.438, 7.186, 9.998], [1.737, 2.535, 6.212], [1.404, 1.349, 7.288], [3.181, 6.99, 6.791], [0.612, 6.01, 10.166], [0.522, 5.616, 8.62], [4.098, 9.515, 7.412], [9.459, 7.94, 11.436], [3.604, 8.982, 13.49], [2.936, 9.624, 8.564], [5.341, 8.984, 8.302], [10.031, 4.957, 6.242], [10.406, 8.04, 12.705], [1.696, 6.51, 6.39], [1.331, 2.974, 10.89], [3.673, 8.386, 10.842], [2.405, 6.617, 15.435], [3.284, 7.019, 8.426], [5.412, 4.876, 8.297], [4.288, 2.702, 11.098], [0.584, 2.024, 9.737], [7.056, 5.378, 12.012], [1.871, 3.975, 6.981], [6.558, 3.664, 14.025], [6.883, 3.196, 6.016], [3.158, 5.788, 14.237], [7.439, 10.052, 14.255], [3.531, 8.483, 6.29], [0.412, 4.706, 17.006], [0.426, 2.668, 5.256], [3.863, 7.868, 12.389], [5.512, 3.273, 8.411], [0.095, 1.511, 8.244], [0.928, 4.588, 10.889], [7.941, 7.829, 12.008], [4.72, 5.93, 14.692], [9.472, 4.324, 14.516], [6.562, 4.777, 5.887], [7.123, 0.096, 12.747], [8.172, 0.664, 10.456], [8.737, 10.047, 9.395], [9.449, 0.382, 8.146], [4.343, 6.039, 6.211], [8.344, 2.953, 5.409], [7.913, 1.327, 11.988], [4.82, 3.968, 11.988], [5.431, 7.413, 12.434], [0.892, 5.282, 7.082], [4.426, 1.811, 6.169], [4.299, 2.592, 7.592], [5.72, 2.302, 5.321], [7.391, 1.924, 22.314], [0.279, 3.365, 18.645], [2.138, 0.78, 22.733], [9.089, 5.743, 16.337], [3.89, 1.931, 22.313], [5.648, 9.52, 19.099], [8.923, 0.48, 17.356], [2.135, 6.034, 22.741], [0.388, 3.184, 20.734], [9.138, 8.474, 22.682], [2.684, 7.035, 18.278], [5.606, 7.461, 17.485], [3.806, 3.117, 18.599], [5.643, 0.78, 22.736], [2.984, 6.541, 12.782], [2.627, 4.275, 14.308], [0.32, 10.275, 17.175], [7.495, 3.272, 18.572], [7.906, 3.996, 16.689], [0.386, 5.709, 20.926], [3.886, 7.184, 22.311], [2.23, 0.462, 17.224], [9.139, 9.842, 21.204], [5.916, 7.273, 15.527], [7.4, 8.36, 18.572], [5.645, 4.005, 19.04], [8.201, 2.811, 14.956], [7.529, 6.352, 15.145], [9.136, 6.032, 22.744], [0.387, 1.927, 22.314], [5.64, 9.845, 21.208], [1.955, 1.324, 15.327], [5.638, 6.036, 22.74], [2.34, 9.759, 18.983], [7.395, 9.583, 17.027], [2.13, 4.436, 19.086], [7.391, 0.459, 20.916], [5.638, 3.222, 22.688], [9.139, 3.219, 22.696], [2.137, 9.848, 21.204], [2.135, 8.475, 22.677], [0.387, 8.435, 20.724], [7.389, 7.181, 22.313], [0.387, 0.462, 20.918], [9.138, 4.591, 21.221], [7.398, 3.182, 20.735], [5.634, 8.476, 22.683], [1.826, 2.1, 18.261], [3.889, 8.436, 20.725], [3.8, 9.554, 16.689], [2.282, 5.54, 17.155], [8.515, 6.908, 17.808], [8.898, 9.355, 14.425], [5.629, 0.393, 16.618], [9.294, 1.985, 18.638], [7.393, 8.431, 20.726], [3.887, 5.708, 20.928], [3.731, 4.223, 16.951], [3.892, 0.462, 20.92], [5.638, 4.596, 21.218], [2.14, 3.221, 22.688], [6.945, 1.571, 17.694], [9.11, 4.47, 19.138], [7.425, 0.838, 15.275], [0.386, 7.183, 22.31], [4.829, 1.387, 15.138], [3.927, 8.532, 18.526], [9.137, 0.775, 22.734], [8.972, 9.656, 19.041], [7.39, 5.708, 20.927], [2.135, 4.594, 21.217], [3.89, 3.184, 20.731], [2.926, 3.661, 8.552], [0.379, 9.01, 18.788], [8.512, 5.725, 13.58], [8.968, 1.86, 13.104], [9.756, 1.865, 15.869], [6.18, 9.144, 14.772], [4.222, 1.357, 17.807], [1.031, 9.283, 14.67], [0.822, 3.05, 14.39], [4.593, 3.498, 15.208], [2.571, 8.457, 15.103], [3.402, 0.617, 13.761], [10.068, 7.058, 15.163], [0.294, 0.316, 15.269]]}, "structure_after_r2SCAN": {"cell_angstrom": [10.5, 10.5, 28.0], "elements": "O O O O O Si Si O Si Si Si Si O O O O O O Si O O O Si O Si Si O Si Si O O O O O O Si O O O O Si O O O O Si Si Si O O O Si Si Si O O O O O O O Si O O O Si O O Si Si O O Hf Hf O Hf Hf O Hf O O O O O Hf O O O O Hf O O Hf Hf Hf Hf Hf O Hf O O Hf Hf O O O O O O O O Hf O O Hf O Hf O O O O O Hf O O Hf O O O O O Hf O O O O Hf O Hf O O O Hf O Li Li Li O O O O O Eu Li Li Eu O Li", "tags": "11100010101011010011110001001100010111001110101101010011110111000111000021212112221112111112212111112221211122222222222121111112212221112112122211111111111111", "positions_angstrom": [[5.437, 2.644, 9.837], [1.492, 7.422, 10.11], [9.748, 6.482, 10.825], [3.056, 2.138, 5.378], [9.836, 2.84, 7.671], [6.588, 8.017, 8.628], [10.227, 8.724, 14.34], [6.633, 6.939, 7.424], [2.811, 8.197, 9.508], [5.746, 5.693, 6.936], [6.255, 3.863, 12.471], [9.728, 3.36, 6.117], [9.576, 9.106, 10.386], [2.946, 3.118, 10.134], [7.892, 8.933, 8.473], [4.022, 1.105, 11.606], [4.562, 0.267, 6.546], [6.863, 2.815, 7.611], [6.558, 6.898, 11.559], [1.563, 2.347, 12.268], [7.11, 2.683, 11.785], [6.358, 7.191, 9.981], [1.737, 2.535, 6.212], [1.404, 1.349, 7.288], [3.181, 6.99, 6.791], [0.633, 6.01, 10.175], [0.522, 5.616, 8.62], [4.098, 9.515, 7.412], [9.384, 7.927, 11.49], [3.556, 9.051, 13.499], [2.936, 9.624, 8.564], [5.341, 8.984, 8.302], [10.031, 4.957, 6.242], [10.259, 8.198, 12.789], [1.696, 6.51, 6.39], [1.428, 2.953, 10.803], [3.672, 8.472, 10.826], [2.229, 6.868, 15.339], [3.284, 7.019, 8.426], [5.412, 4.876, 8.297], [4.272, 2.527, 10.991], [0.593, 2.006, 9.728], [6.82, 5.327, 11.874], [1.871, 3.975, 6.981], [6.422, 3.904, 14.064], [6.883, 3.196, 6.016], [2.931, 5.961, 14.151], [7.37, 10.255, 14.161], [3.531, 8.483, 6.29], [0.131, 5.08, 17.029], [0.426, 2.668, 5.256], [3.808, 7.955, 12.383], [5.512, 3.273, 8.411], [0.095, 1.511, 8.244], [0.978, 4.563, 10.852], [7.871, 7.704, 12.019], [4.506, 6.118, 14.605], [9.032, 4.522, 14.638], [6.562, 4.777, 5.887], [7.373, 0.047, 12.547], [8.21, 0.791, 10.322], [8.716, 10.07, 9.386], [9.449, 0.382, 8.146], [4.343, 6.039, 6.211], [8.344, 2.953, 5.409], [8.104, 1.381, 11.908], [4.687, 3.721, 12.04], [5.372, 7.48, 12.454], [0.892, 5.282, 7.082], [4.426, 1.811, 6.169], [4.299, 2.592, 7.592], [5.72, 2.302, 5.321], [7.149, 2.278, 22.232], [0.061, 3.708, 18.602], [1.896, 1.135, 22.651], [8.906, 6.208, 16.355], [3.648, 2.285, 22.231], [5.389, 9.872, 19.05], [8.767, 0.794, 17.36], [1.893, 6.388, 22.659], [0.145, 3.538, 20.653], [8.896, 8.828, 22.601], [2.534, 7.348, 18.179], [5.435, 7.879, 17.332], [3.549, 3.443, 18.514], [5.4, 1.135, 22.655], [2.834, 6.67, 12.653], [2.263, 4.496, 14.191], [0.114, 10.571, 17.073], [7.26, 3.666, 18.544], [7.596, 4.652, 16.831], [0.143, 6.064, 20.844], [3.643, 7.538, 22.229], [2.033, 0.82, 17.096], [8.896, 10.196, 21.122], [5.673, 7.528, 15.382], [7.134, 8.784, 18.492], [5.385, 4.306, 18.981], [7.675, 3.167, 15.458], [7.381, 6.76, 15.102], [8.893, 6.386, 22.662], [0.145, 2.281, 22.232], [5.397, 10.2, 21.126], [1.636, 1.658, 15.281], [5.395, 6.391, 22.658], [2.125, 10.114, 18.883], [7.132, 10.142, 17.024], [1.893, 4.766, 19.009], [7.148, 0.813, 20.834], [5.395, 3.577, 22.606], [8.897, 3.573, 22.614], [1.895, 10.202, 21.123], [1.892, 8.83, 22.595], [0.145, 8.79, 20.642], [7.146, 7.536, 22.231], [0.145, 0.817, 20.836], [8.895, 4.946, 21.14], [7.155, 3.536, 20.653], [5.392, 8.831, 22.601], [1.598, 2.419, 18.184], [3.646, 8.79, 20.643], [3.573, 9.896, 16.589], [2.03, 5.874, 17.07], [8.307, 7.361, 17.801], [8.879, 9.706, 14.574], [5.378, 0.779, 16.287], [8.988, 2.334, 18.608], [7.15, 8.785, 20.645], [3.645, 6.063, 20.846], [3.414, 4.495, 16.854], [3.649, 0.816, 20.839], [5.396, 4.951, 21.136], [1.898, 3.576, 22.606], [6.834, 2.303, 16.987], [8.879, 4.802, 19.082], [7.058, 1.184, 14.891], [0.144, 7.538, 22.228], [4.372, 1.554, 14.836], [3.695, 8.902, 18.438], [8.894, 1.13, 22.652], [8.744, 10.025, 18.996], [7.148, 6.062, 20.845], [1.893, 4.949, 21.135], [3.648, 3.538, 20.649], [3.083, 4.084, 8.527], [0.164, 9.344, 18.724], [7.943, 5.673, 13.62], [9.367, 1.854, 12.805], [9.421, 2.144, 15.836], [6.106, 9.378, 14.711], [4.079, 1.756, 17.6], [1.018, 9.661, 14.471], [0.293, 3.148, 14.127], [3.75, 3.489, 15.144], [2.51, 8.72, 15.143], [2.831, 0.697, 13.491], [10.068, 7.509, 15.369], [-0.044, 0.571, 15.164]]}, "run_times": ["melt and quench of 2 cells with the learned potential PET-MAD, 64 runs (158 atoms): 2,385 to 8,023 s each on 4 vCPUs (AMD EPYC, Intel Xeon).", "r²SCAN relaxation in VASP, 128 runs (158 atoms): 841 to 3,343 s each on 16 vCPUs (AMD EPYC, Intel Xeon).", "HSE06 single point in VASP, 4 runs (158 atoms): 1,158 to 1,667 s each on 16 vCPUs (AMD EPYC, Intel Xeon)."]}